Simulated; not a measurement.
{"formula": "BaSi7N10", "space_group": "Pc", "property": "Seebeck coefficient against doping and temperature", "of": {"carriers": "holes"}, "method": {"name": "Boltzmann equation at a constant relaxation time, on r²SCAN's bands with spin–orbit coupling", "program": "The DFT code and BoltzTraP2 26.3.1"}, "notes": ["BoltzTraP2 interpolated the bands from 183 k-points that symmetry leaves distinct, and misses further points near the edges by about 1 meV.", "Each mass is that of one parabolic band with as many holes and the same conductivity or Seebeck coefficient.", "While one sign of carrier conducts, the coefficient depends on how the relaxation time changes with energy, and not on its length. The second set of values has scattering in proportion to the density of states, which in doped crystals missed measurements by more, nearly always falling short, and sometimes had the wrong sign.", "The highest power factor is sought among the dopings of 10¹⁷ to 10²¹ per cm³ that give the coefficient the carriers' own sign, and leave the Fermi level within 0.5 eV of the gap.", "Doping only moves the Fermi level in the static crystal's bands, which is crude at 10²¹ per cm³. Phonon drag and polarons are left out, and whether the crystal can be so doped or so heated isn't calculated.", "The remaining notes are on the crystal's structure and ground state.", "The gap in r²SCAN is typically 20 to 30% too narrow, by our tests."], "caution": "Some of these results are doubtful; see the notes after them.", "structure": {"cell": {"a": 6.873, "b": 6.718, "c": 9.626, "beta": 106.22}, "sites": [["Ba", "2a", 0.0003, 0.0947, 0.0009], ["Si", "2a", 0.1103, 0.3759, 0.3648], ["Si", "2a", 0.2932, 0.3655, 0.6798], ["Si", "2a", 0.4202, 0.0269, 0.3442], ["Si", "2a", 0.476, 0.3713, 0.9851], ["Si", "2a", 0.603, 0.0276, 0.6563], ["Si", "2a", 0.6635, 0.3814, 0.2888], ["Si", "2a", 0.8508, 0.3939, 0.5996], ["N", "2a", 0.0718, 0.3885, 0.5407], ["N", "2a", 0.2154, 0.159, 0.3417], ["N", "2a", 0.2559, 0.4156, 0.8487], ["N", "2a", 0.3913, 0.1324, 0.6963], ["N", "2a", 0.4616, 0.4629, 0.1487], ["N", "2a", 0.5137, 0.1171, 0.0003], ["N", "2a", 0.6379, 0.1307, 0.307], ["N", "2a", 0.6744, 0.4996, 0.9486], ["N", "2a", 0.8009, 0.1678, 0.6546], ["N", "2a", 0.881, 0.4223, 0.2352]], "relaxed_in": "r²SCAN", "starting_structure": "a calculated one from the Materials Project"}, "values": {"net_doping_per_cm3": [1e+18, 1e+19, 1e+20, 1e+21], "seebeck_coefficient_microvolt_per_K": {"300 K": [659, 461, 268, 96], "600 K": [733, 535, 337, 143], "900 K": [768, 569, 371, 174]}, "seebeck_coefficient_with_scattering_by_density_of_states_microvolt_per_K": {"300 K": [597, 400, 212, 67], "600 K": [687, 489, 292, 106], "900 K": [730, 531, 333, 138]}, "seebeck_coefficient_by_axis_microvolt_per_K": {"best conducting": {"300 K": [658, 460, 267, 100], "600 K": [736, 538, 341, 148], "900 K": [770, 572, 374, 176]}, "second": {"300 K": [667, 469, 274, 94], "600 K": [730, 532, 334, 136], "900 K": [763, 564, 366, 168]}, "third": {"300 K": [605, 407, 212, 57], "600 K": [703, 505, 310, 144], "900 K": [781, 583, 387, 211]}}, "conductivity_over_relaxation_time_1e18_per_ohm_m_s": {"300 K": [0.011, 0.11, 1.0, 9.7], "600 K": [0.0089, 0.089, 0.88, 7.9], "900 K": [0.007, 0.07, 0.69, 6.2]}, "conductivity_over_relaxation_time_by_axis_1e18_per_ohm_m_s": {"best conducting": {"300 K": [0.018, 0.18, 1.7, 16], "600 K": [0.015, 0.15, 1.5, 13], "900 K": [0.012, 0.12, 1.2, 11]}, "second": {"300 K": [0.013, 0.13, 1.3, 12], "600 K": [0.011, 0.11, 1.1, 9.5], "900 K": [0.0084, 0.084, 0.83, 7.3]}, "third": {"300 K": [0.0015, 0.015, 0.13, 0.67], "600 K": [0.00085, 0.0084, 0.081, 0.59], "900 K": [0.00064, 0.0064, 0.063, 0.54]}}, "fermi_level_below_the_valence_band_top_eV": {"300 K": [-0.13, -0.07, -0.01, 0.09], "600 K": [-0.32, -0.2, -0.08, 0.06], "900 K": [-0.54, -0.36, -0.18, 0.02]}, "conductivity_mass_in_electron_masses": {"300 K": [2.7, 2.7, 2.7, 2.9], "600 K": [3.2, 3.2, 3.2, 3.6], "900 K": [4.0, 4.0, 4.1, 4.6]}, "seebeck_mass_in_electron_masses": {"300 K": [3.6, 3.6, 3.6, 3.4], "600 K": [3.2, 3.2, 3.2, 2.8], "900 K": [2.8, 2.8, 2.8, 2.5]}, "highest_power_factor_over_relaxation_time_1e10_W_per_m_K2_s": {"300 K": 11, "600 K": 17, "900 K": 19}, "doping_at_that_power_factor_per_cm3": {"300 K": 5e+20, "600 K": 6e+20, "900 K": 8e+20}, "seebeck_coefficient_at_that_power_factor_microvolt_per_K": {"300 K": 150, "600 K": 181, "900 K": 190}, "gap_of_these_bands_eV": 4.49}, "ground_state": {"method": "r²SCAN", "program": "dft", "energy_above_hull_meV_per_atom": 0, "magnetic_order": "none"}, "notes_on_the_results": {"notes": ["The bands have a gap of 4.49 eV, against a gap of 4.48 eV without spin–orbit coupling.", "Within 0.3 eV of their top, the valence bands have maxima at the zone-boundary point k = (0.5, 0.5, 0) (one valley) and at the zone-boundary point k = (0.5, 0.5, −0.5) (one valley, 0.04 eV lower). Here k is in the reciprocal axes of the conventional cell. Valleys with a barrier of under 15 meV between them count as one.", "The values without an axis are for grains of all orientations side by side. In so low a symmetry the axes are the conductivity's principal ones, which are found anew at each doping and temperature. It can conduct under 5% as well along the third as it does at best, so the coefficient there is of little use."], "on_the_method": {"known_error": "In our only tests with gaps over 1 eV in r²SCAN, on three oxides and TiCoSb, whose gaps reach 2.2 eV, it fell short of all 14 measured coefficients, typically by a third."}}, "run_times": {"this_property": ["r²SCAN+SOC single point with band energies, 3 runs (36 atoms, 24 k-points): from 79 s (bands at 32 k-points) to 4.3 min (bands at 147 k-points) on 16 vCPUs (AMD EPYC), summing to 8.2 min.", "BoltzTraP2, band interpolation and Boltzmann transport (36 atoms, 36 bands, 183 irreducible k-points): 9 s on 4 vCPUs (AMD EPYC).", "BoltzTraP2, band interpolation and search for valleys (36 atoms, 36 bands, 183 irreducible k-points): 3 s on 4 vCPUs (AMD EPYC).", "Together these used 2.2 vCPU-hours."]}}